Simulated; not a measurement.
{"formula": "Ti2Ta2Pt", "space_group": "I4/mmm", "property": "optical response and colour of a metal", "method": {"name": "r²SCAN", "program": "dft", "known_error": "In our tests on 21 metals, its reflectance near 633 nm missed the measured one by 4 percentage points in the median, but by 19 to 28 in copper, TiN and AuAl₂, and in an earlier test by 38 in VN."}, "notes": ["The spectrum is that of independent particles, without local fields or spin–orbit coupling. The free electrons' damping isn't calculated, but taken as 0.1 eV. The transitions between bands are smeared by 0.1 eV, and their lifetimes, which would smooth peaks and dips, are left out.", "A reflectance is a flat surface's at normal incidence, and the colour is that of its mirror reflection in daylight. They and ε are means over polarisations. The film is free-standing and has that mean ε, and the sunlight is AM1.5G. The sphere is far smaller than the wavelength, and a value for a range is a mean over photon energy. The dip is the lowest clear local minimum from 390 to 750 nm, and its place is only rough.", "The lowest plasmon is taken as the first energy at which ε₁ rises through zero with an ε₂ under 2, or under 5 if that zero is sharp. The strongest peak of energy loss can lie far higher. Over 8 eV ε₁ often grazes zero, so the plasmon can be many eV wide, and another zero could have counted. Its energy hasn't been tested against measurement."], "values": {"unscreened_plasma_energy_of_free_electrons_eV": 5.1, "least_unscreened_plasma_energy_over_polarisations_eV": 3.45, "polarisation_of_plasmon_and_onset": "across c", "lowest_plasmon_eV": 13.52, "interband_onset_eV": null, "reflectance_percent": {"450 nm": 53, "550 nm": 60, "633 nm": 66, "650 nm": 67}, "permittivity_at_633_nm": {"ε1": -11, "ε2": 24}, "dip_in_reflectance": {"wavelength_nm": 400, "reflectance_percent": 44}, "interband_ε2": {"0.5 eV": 86, "0.75 eV": 56, "1 eV": 54, "1.25 eV": 44, "1.5 eV": 34, "2 eV": 22, "3 eV": 12, "5 eV": 13}, "plasmonic_quality_−ε1/ε2_at_633_nm": 0.47, "colour_CIELAB": {"L*": 82, "a*": 1, "b*": 7, "C*": 8}, "sunlight_absorbed_by_an_opaque_piece_percent": 35, "daylight_through_a_10_nm_film_percent": 22, "width_of_hyperbolic_range_eV": 0.0, "absorption_of_a_small_sphere_in_water_um2_per_um3": {"400 to 700 nm": 16, "700 to 1350 nm": 3.6}, "mean_interband_ε2_from_800_to_2500_nm": 52}, "structure": {"cell": {"a": 3.228, "c": 16.019}, "sites": [["Ti", "4e", 0, 0, 0.4034], ["Ta", "4e", 0, 0, 0.1993], ["Pt", "2a", 0, 0, 0]], "relaxed_in": "r²SCAN", "starting_structure": "a calculated one from the Alexandria database"}, "ground_state": {"method": "r²SCAN", "program": "dft", "energy_above_hull_meV_per_atom": 65, "magnetic_order": "none"}, "notes_on_the_results": {"notes": ["The free electrons' plasma energy is 5.10 eV (5.8 across c and 3.5 along c). The plasmon is given for light polarised across c, where the crystal conducts best. That polarisation's ε₁ first rises through zero at 3.18 eV, but with an ε₂ of 12 that is too damped to count as a plasmon. The lowest zero that is sharp, or has little loss, is the plasmon at 13.52 eV.", "Up to 8 eV, the mean ε₂ of the transitions between bands has a local peak of 15 at 3.6 eV. For light polarised across c, the ε₂ of the transitions between bands is already over 1 at 0.3 eV, the lowest energy that is looked at, so no onset is given. A clear window, in which it stays under 1 just above the plasmon, is looked for only where the plasmon lies under 5 eV.", "At 633 nm, depending on the polarisation, it reflects 69% across c and 61% along c, a contrast of 8 points.", "The absorption of a small sphere of it in water has no strong, clear peak between 0.5 and 5 eV, but rises to 43 μm² per μm³ by 5 eV. The sphere's plasmon needs ε₁ near −3.5 and a small ε₂.", "From 3.60 eV to 4.66 eV, ε₁ is negative for one polarisation and positive for another, and that is the widest of several such stretches. But to count as hyperbolic it has to be larger in size than ε₂ in both, and no such range is 0.05 eV wide. Within that stretch it comes nearest at 4.17 eV, where ε is −1.4 + 12i across c and 1.7 + 14i along c."]}, "run_times": {"this_property": ["r²SCAN single point with independent-particle optics (5 atoms, 800 k-points, 400-point k-mesh for the optics, 87 bands, k·p interpolation between the k-points): 42 s on 4 vCPUs (AMD EPYC)."]}}